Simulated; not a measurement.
{"formula": "HfTiAs2", "space_group": "R3m", "property": "plasma frequency and Fermi velocity", "method": {"name": "r²SCAN", "program": "The DFT code and BoltzTraP2 26.3.1", "known_error": "In our tests on 28 metals, its plasma frequencies missed the measured ones by 13% in the median and were mostly too high, most of all in the magnets Fe and FeSn, at 1.7 and 2.6 times the measured."}, "notes": ["BoltzTraP2 interpolated the bands from 728 irreducible k-points. The sums over the Fermi surface are at 300 K, without spin–orbit coupling. The plasma frequency is Drude's, unscreened. All electrons are taken to have one mean free path λ, which isn't calculated. Correlations that make electrons heavier are left out."], "caution": "Some of these results are doubtful; see the notes after them.", "values": {"plasma_frequency_eV": 1.38, "rms_fermi_velocity_1e5_m_per_s": 2.49, "resistivity_times_mean_free_path_1e-16_ohm_m2": 68.3, "lowest_plasma_frequency_eV": 0.96, "highest_plasma_frequency_eV": 1.54, "resistivity_times_mean_free_path_along_best_axis_1e-16_ohm_m2": 54.9, "resistivity_times_mean_free_path_along_worst_axis_1e-16_ohm_m2": 134}, "structure": {"cell": {"a": 3.686, "c": 19.017}, "sites": [["Hf", "3a", 0, 0, 0], ["Ti", "3a", 0, 0, 0.176], ["As", "3a", 0, 0, 0.4232], ["As", "3a", 0, 0, 0.5843]], "relaxed_in": "r²SCAN", "starting_structure": "a calculated one from the Alexandria database"}, "ground_state": {"method": "r²SCAN", "program": "dft", "energy_above_hull_meV_per_atom": 66, "magnetic_order": "none"}, "notes_on_the_results": {"notes": ["The plasma frequency is 1.54 eV in the ab plane and 0.96 along c, with a root mean square of 1.38. On their own k-mesh, these sums have 0.22 states per eV and atom at the Fermi level.", "The resistivity times λ is 54.9 × 10⁻¹⁶ Ω m² in the ab plane and 134 along c, with a harmonic mean of 68.3.", "In this method it has few carriers, whose number rests on a slight overlap of the bands, so these figures are only rough.", "The remaining notes are on the crystal's structure and ground state.", "The crystal lies 66 meV per atom above another structure of this formula, one from OQMD in space group P6_3mc."]}, "run_times": {"this_property": ["r²SCAN single point with band energies, 5 runs (4 atoms, 578 k-points): from 13 s (bands at 132 k-points) to 38 s (bands at 728 k-points) on 4 vCPUs (Intel Xeon), summing to 1.8 min.", "BoltzTraP2, band interpolation and Boltzmann transport, 3 runs (4 atoms, 3 bands): from 4 s (132 irreducible k-points) to 8 s (728 irreducible k-points) on 4 vCPUs (AMD EPYC), summing to 17 s.", "Together these used 8.5 vCPU-minutes."]}}